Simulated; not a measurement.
{"formula": "Mg3(BO3)F3", "space_group": "P6_3/m", "property": "elastic stiffness", "method": {"name": "r²SCAN, from the stresses under strains of about 1% with the atoms relaxed, at 0 K", "program": "dft", "known_error": "In our tests of r²SCAN on semiconductors and insulators without moments, the bulk modulus was typically 6% from the measured one (167 crystals), and the shear modulus 4%, mostly too high (57)."}, "notes": ["The constants are the independent ones, in Voigt's notation, with x along a and y in the plane of a and b.", "The first three moduli are a polycrystal's, as Hill's means of Reuss's and Voigt's bounds, and they give the sound speeds and the Debye temperature. The hydrostatic bulk modulus is a single crystal's, in the limit of zero pressure. The minimum conductivity is Cahill's estimate of what vibrations alone would carry in the same solid fully disordered, at high temperature, and isn't the crystal's.", "An elastically stable crystal can still have unstable vibrations.", "The remaining notes are on the crystal's structure and ground state.", "The gap in r²SCAN is typically 20 to 30% too narrow, by our tests."], "structure": {"cell": {"a": 8.806, "c": 3.088}, "sites": [["Mg", "6h", 0.367, 0.0299, 0.25], ["B", "2c", "1/3", "2/3", 0.25], ["O", "6h", 0.1545, 0.6042, 0.25], ["F", "6h", 0.3, 0.2101, 0.25]], "relaxed_in": "r²SCAN", "starting_structure": "a calculated one from the Materials Project"}, "values": {"bulk_modulus_GPa": 117, "shear_modulus_GPa": 67.2, "young_modulus_GPa": 169, "poisson_ratio": 0.26, "elastically_stable": true, "elastic_constants_GPa": {"C11": 243, "C12": 71.8, "C13": 58.9, "C33": 196, "C44": 49.1}, "density_g_per_cm3": 3.02, "hydrostatic_bulk_modulus_GPa": 116, "bulk_modulus_bounds_GPa": [116, 118], "shear_modulus_bounds_GPa": [64.9, 69.5], "universal_anisotropy_index": 0.37, "bulk_over_shear_modulus": 1.74, "young_moduli_along_x_y_z_GPa": [212, 212, 174], "linear_compressibilities_along_x_y_z_per_TPa": [2.5, 2.5, 3.6], "longitudinal_sound_speed_km_per_s": 8.27, "transverse_sound_speed_km_per_s": 4.72, "mean_sound_speed_km_per_s": 5.24, "debye_temperature_K": 716, "minimum_lattice_thermal_conductivity_W_per_m_K": 2.1}, "measured": ["Measured: density 2.98 g/cm³ (fluoborite, natural mineral).", "Measured: density 2.96 g/cm³ (nocerine)."], "ground_state": {"method": "r²SCAN", "program": "dft", "energy_above_hull_meV_per_atom": 0, "magnetic_order": "none"}, "run_times": {"this_property": ["r²SCAN relaxation in a fixed cell for the elastic constants, 5 runs (20 atoms, 160 k-points): from 10 s (4 steps) to 31 s (5 steps) on 16 vCPUs (AMD EPYC), summing to 93 s."]}}